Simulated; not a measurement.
{"formula": "In4As3P", "space_group": "Pmm2", "property": "electronic permittivity and Born charges", "method": {"name": "HSE06 perturbation theory, with the ions held, on the structure from r²SCAN+rVV10", "program": "dft", "known_error": "In our tests of HSE06 on 19 crystals without moments, the electronic permittivity was typically 2% from the measured one, and at worst 35% too low."}, "notes": ["The structure's stability wasn't tested in HSE06."], "caution": "Some of these results are doubtful; see the notes after them.", "structure": {"cell": {"a": 4.264, "b": 8.531, "c": 6.032}, "sites": [["In", "1a", 0, 0, 0], ["In", "1b", 0, 0.5, 0.0153], ["In", "2h", 0.5, 0.2559, 0.4997], ["As", "1c", 0.5, 0, 0.2544], ["As", "2g", 0, 0.2536, 0.7538], ["P", "1d", 0.5, 0.5, 0.2533]], "relaxed_in": "r²SCAN+rVV10", "starting_structure": "a calculated one from the Materials Project"}, "values": {"electronic_permittivity": null, "refractive_index": null, "principal_refractive_indices": null, "birefringence": null, "reflectance_below_the_gap": null, "electronic_polarisability_Å3_per_formula_unit": null, "electronic_permittivity_tensor": null, "born_charges_e": null}, "ground_state": {"method": "r²SCAN+rVV10", "program": "dft", "energy_above_hull_meV_per_atom": 2, "magnetic_order": "none"}, "notes_on_the_results": {"notes": ["The numbers that follow are only as calculated, and are too unsure to count as results. The response to a field didn't converge with the k-points of our usual mesh, and no finer one was run.", "Electronic permittivity ε∞, with the ions held: 10.23 along a, 10.24 along b and 10.10 along c, with a mean of 10.19. Well below the gap and above the vibrations, the mean gives a refractive index of 3.192, and the birefringence is 0.021.", "Born charges in e, as means over directions: In1 +2.53, In2 +2.65, In3 +2.59, As1 −2.48, As2 −2.49, P −2.89.", "Where the gap without exact exchange is narrow or closed, as it is here, HSE06's electronic permittivity can be far off.", "The remaining notes are on the crystal's structure and ground state.", "In r²SCAN+rVV10, a gap as narrow as this crystal's is often half the real one, or less."]}, "run_times": {"this_property": ["HSE06 single point (8 atoms, 36 k-points): 41 s on 16 vCPUs (AMD EPYC).", "HSE06 DFPT permittivity and Born charges with their ground state (8 atoms, 36 k-points): 12 min on 16 vCPUs (AMD EPYC).", "Together these used 3.4 vCPU-hours."]}}